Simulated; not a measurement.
{"formula": "V2W5Cr", "space_group": "Pbam", "property": "orbital make-up of the electronic states", "method": {"name": "r²SCAN, with Löwdin's projections of the states", "program": "our DFT code", "known_error": "In our tests on 61 crystals, our DFT code and VASP agreed within 0.05 eV on a centre and 1 point on a share nine times in ten, but another choice of orbitals often changes a share by 10 to 60% of itself, and typically moves a centre by 0.1 eV, or by 0.3 for an early metal's d and 0.7 for a metal's p."}, "notes": ["Our DFT code projects the states on free atoms' orbitals, made orthogonal by Löwdin's method, and our own script averages over energy, so counts and shares are approximate.", "A shell's centre is the mean energy of the middle 80% of its filled states, over all its element's atoms, and its marks are the means around their 10% and 90% points. Its count includes its share of the bonds, so a formally empty shell has one too.", "Energies are from the Fermi level, and states are counted down to −17 eV. A shell may have gaps between its marks, so its centre is a mean and needn't be a level. Weight in a distant band can pull a mark far out, and the centre too.", "Densities of states are of both spins, and are converged to about 5%, except beside narrow peaks and in dips. Those at the Fermi level are averaged over about 0.1 eV, so beside a steep edge they take in its tail.", "The rest of the states lies in shells that aren't named, such as most elements' outer s, or in no orbital, as between the atoms. Most metals' empty p shells aren't projected on, so their neighbours' counts and shares take in part of that weight.", "These states are calculated without spin–orbit coupling, which would split W 5d.", "The remaining notes are on the crystal's structure and ground state.", "r²SCAN puts the magnetic metals Cr, Fe and Co too low in energy beside many of their compounds, so one that has been made can seem unstable, most of all where that element is among its competing phases."], "caution": "The crystal's structure or ground state is in some doubt; see the notes after the results.", "values": {"filled_shells": {"V 3d": {"electrons_per_atom": 3.9, "centre_eV": -1.75, "lower_mark_eV": -4.0, "upper_mark_eV": -0.5}, "W 5d": {"electrons_per_atom": 5.0, "centre_eV": -2.72, "lower_mark_eV": -4.8, "upper_mark_eV": -0.9}, "Cr 3d": {"electrons_per_atom": 5.2, "centre_eV": -1.81, "lower_mark_eV": -3.8, "upper_mark_eV": -0.6}}, "states_at_the_fermi_level_per_eV_per_atom": 0.37, "mean_states_per_eV_per_atom_in_ranges_from_the_fermi_level": {"−1.5 to 0 eV": 1.09, "−0.3 to 0 eV": 0.49, "0 to 0.3 eV": 0.35, "0 to 1.5 eV": 0.66}, "shares_at_the_fermi_level_percent": {"W 5d": 39, "V 3d": 26, "Cr 3d": 14, "the rest": 21}, "states_at_the_fermi_level_per_eV_per_atom_of_its_element": {"V 3d": 0.38, "W 5d": 0.23, "Cr 3d": 0.42}}, "structure": {"cell": {"a": 6.177, "b": 12.342, "c": 3.096}, "sites": [["V", "4g", 0.2488, 0.1239, 0], ["W", "2b", 0, 0, 0.5], ["W", "4g", 0.2404, 0.378, 0], ["W", "4h", 0.0062, 0.7496, 0.5], ["Cr", "2d", 0, 0.5, 0.5]], "relaxed_in": "r²SCAN", "starting_structure": "a calculated one from the Alexandria database"}, "ground_state": {"method": "r²SCAN", "program": "our DFT code", "energy_above_hull_meV_per_atom": 67, "magnetic_order": "antiferromagnetic"}, "notes_on_the_results": {"notes": ["Within 1.5 eV of the Fermi level the density of states, per eV and atom and averaged over about 0.1 eV, is highest (1.48) at −0.85 eV. It stays above half of that from −2.98 to −0.43 eV, which reaches beyond those 1.5 eV. Within 1.5 eV of the Fermi level it is lowest (0.33) at +0.15 eV.", "The remaining notes are on the crystal's structure and ground state.", "DFT often gives a metal weak moments that the real one lacks, so this one's may not be real."]}, "run_times": {"this_property": ["Our DFT code, r²SCAN single point with density of states (16 atoms, 198 k-points, 1,386-point k-mesh for the density of states, spin-polarised): 5.2 min on 16 vCPUs (Intel Xeon)."]}}